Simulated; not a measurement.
{"formula": "BaCuCmTe3", "space_group": "Cmcm", "property": "altermagnetism and spin splitting", "method": {"name": "r²SCAN+rVV10", "program": "dft", "known_error": "Its classing of a given order agreed with a second analysis for all 137 antiferromagnets in our tests, and r²SCAN overstated the largest splitting by 40% in the one metal that we set against photoemission (Yang et al., arXiv:2405.12575)."}, "notes": ["These values belong to the calculated collinear order, which may well not be the real one, and another order would have others.", "The remaining notes are on the crystal's structure and ground state.", "Nearly all the compounds of Cm from which the hull is built are copies of like elements' compounds, so a missing competing phase is likelier than usual.", "Without spin–orbit coupling, a narrow gap in r²SCAN+rVV10 of a compound of Sb, Te, Hg or Tl can be too wide as well as too narrow.", "With spin–orbit coupling a gap in r²SCAN+rVV10 is usually too narrow, so it needn't be nearer the real one than the gap without.", "r²SCAN+rVV10 can choose the wrong magnetic order, or give one to a crystal that really has none."], "caution": "Some of these results are doubtful; see the notes after them.", "structure": {"cell": {"a": 4.446, "b": 14.802, "c": 11.515}, "sites": [["Ba", "4c", 0, 0.2516, 0.25], ["Cu", "4c", 0, 0.5335, 0.25], ["Cm", "4a", 0, 0, 0], ["Te", "4c", 0, 0.9305, 0.25], ["Te", "8f", 0, 0.361, 0.5649]], "relaxed_in": "r²SCAN+rVV10", "starting_structure": "a guess, made by putting other elements into another crystal's structure, with its cell estimated from like compounds, by learned potentials and a fit to DFT's volumes"}, "values": {"is_altermagnet": true, "largest_spin_moment_within_a_sphere_μB": 6.8, "wave_type": "d", "mean_splitting_in_the_top_1_eV_of_filled_states_eV": 0.02, "mean_splitting_in_the_bottom_1_eV_of_empty_states_eV": 0.007, "largest_splitting_in_those_filled_states_eV": 0.179, "is_clearly_below_other_sorts_of_order": false, "best_other_order_less_best_altermagnet_meV_per_magnetic_atom": -0.2}, "ground_state": {"method": "r²SCAN+rVV10", "program": "dft", "energy_above_hull_meV_per_atom": 0, "magnetic_order": "antiferromagnetic"}, "notes_on_the_results": {"notes": ["In the calculated order, spins are parallel out to 4.45 Å, and opposed in all of the Cm–Cm pairs at 5.76 Å and in all at 7.27 Å. The real crystal's pattern can be another.", "It is an altermagnet, of d-wave type. No translation or inversion takes one spin's atoms to the other's, but a twofold rotation does. So the two spins' bands are split, with a sign that changes across two surfaces through Γ. Of the orders that were searched, the best that isn't an altermagnet lies within 1 meV per Cm of it, which is too close to rank. That compares the best order of each sort on the structure and k-points of the search's rougher runs, and so leaves out what each gains by relaxing. An order that alternates from cell to cell is no altermagnet. For each of the 5 distinct ways to double the cell, the one that is most like this order was also run, with no atom moved from this order's own relaxed structure. The lowest of those, which alternates across the (110) planes, lies within 1 meV per Cm of it, which is too close to rank. The energy that is given for the best other order counts the lowest of the doubled cells too.", "The splittings leave out spin–orbit coupling, and are between each band and the same band of the other spin at its k-point. A mean splitting is over a mesh of 251 k-points that is skewed to keep off the planes where symmetry allows no splitting. The largest splitting found in the top 1 eV of the filled states is 0.18 eV, between −0.56 and −0.38 eV from the valence top, at a point near k = (0.05, 0.23, 0.26). Bands are paired in order of energy, which understates a splitting where they cross. Here k is in the reciprocal axes of the conventional cell."]}, "run_times": {"this_property": ["r²SCAN+rVV10 single point with band energies (12 atoms, 120 k-points, bands at 125 k-points, spin-polarised): 1.9 min on 16 vCPUs (Intel Xeon).", "r²SCAN+rVV10 single point, 6 runs (spin-polarised): from 38 s (12 atoms, 80 k-points) to 4.7 min (24 atoms, 40 k-points) on 16 vCPUs, summing to 18 min.", "Together these used 5.3 vCPU-hours."]}}